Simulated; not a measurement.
{"formula": "Li2CuAl2", "space_group": "R-3m", "property": "optical response and colour of a metal", "method": {"name": "r²SCAN", "program": "dft", "known_error": "In our tests on 21 metals, its reflectance near 633 nm missed the measured one by 4 percentage points in the median, but by 19 to 28 in copper, TiN and AuAl₂, and in an earlier test by 38 in VN."}, "notes": ["The spectrum is that of independent particles, without local fields or spin–orbit coupling. The free electrons' damping isn't calculated, but taken as 0.1 eV. The transitions between bands are smeared by 0.1 eV, and their lifetimes, which would smooth peaks and dips, are left out.", "A reflectance is a flat surface's at normal incidence, and the colour is that of its mirror reflection in daylight. They and ε are means over polarisations. The film is free-standing and has that mean ε, and the sunlight is AM1.5G. The sphere is far smaller than the wavelength, and a value for a range is a mean over photon energy.", "r²SCAN puts the filled d bands of Cu too high, so any transitions from them begin too low, in a true metal by some tenths of an eV.", "The lowest plasmon is taken as the first energy at which ε₁ rises through zero with an ε₂ under 2, or under 5 if that zero is sharp. The strongest peak of energy loss can lie far higher. Over 8 eV ε₁ often grazes zero, so the plasmon can be many eV wide, and another zero could have counted. Its energy hasn't been tested against measurement."], "structure": {"cell": {"a": 4.202, "c": 13.436}, "sites": [["Li", "6c", 0, 0, 0.1917], ["Cu", "3a", 0, 0, 0], ["Al", "6c", 0, 0, 0.3905]], "relaxed_in": "r²SCAN", "starting_structure": "a calculated one from the Alexandria database"}, "values": {"unscreened_plasma_energy_of_free_electrons_eV": 6.51, "least_unscreened_plasma_energy_over_polarisations_eV": 5.94, "polarisation_of_plasmon_and_onset": "across c", "lowest_plasmon_eV": 14.47, "interband_onset_eV": null, "reflectance_percent": {"450 nm": 56, "550 nm": 56, "633 nm": 49, "650 nm": 47}, "permittivity_at_633_nm": {"ε1": 15, "ε2": 20}, "interband_ε2": {"0.5 eV": 6.5, "0.75 eV": 2.3, "1 eV": 2.7, "1.25 eV": 4.4, "1.5 eV": 6.8, "2 eV": 22, "3 eV": 22, "5 eV": 4.0}, "colour_CIELAB": {"L*": 79, "a*": -5, "b*": -1, "C*": 5}, "sunlight_absorbed_by_an_opaque_piece_percent": 41, "daylight_through_a_10_nm_film_percent": 16, "width_of_hyperbolic_range_eV": 0.0, "absorption_of_a_small_sphere_in_water_um2_per_um3": {"400 to 700 nm": 10, "700 to 1350 nm": 9.4}, "mean_interband_ε2_from_800_to_2500_nm": 4.0}, "ground_state": {"method": "r²SCAN", "program": "dft", "energy_above_hull_meV_per_atom": 0, "magnetic_order": "none"}, "notes_on_the_results": {"notes": ["The free electrons' plasma energy is 6.51 eV (6.8 across c and 5.9 along c). The plasmon is given for light polarised across c, where the crystal conducts best. That polarisation's ε₁ first rises through zero at 1.42 eV, but with an ε₂ of 8.4 that is too damped to count as a plasmon. The lowest zero that is sharp, or has little loss, is the plasmon at 14.47 eV.", "Up to 8 eV, the mean ε₂ of the transitions between bands has a local peak of 28 at 2.3 eV. For light polarised across c, the ε₂ of the transitions between bands is already over 1 at 0.3 eV, the lowest energy that is looked at, so no onset is given. A clear window, in which it stays under 1 just above the plasmon, is looked for only where the plasmon lies under 5 eV.", "At 633 nm, depending on the polarisation, it reflects 50% across c and 47% along c, a contrast of 3 points.", "Between 0.5 and 5 eV, a small sphere of it in water absorbs with its most prominent peak at 1.30 eV, where its cross-section for each volume is 20 μm² per μm³ and ε is −2.0 + 5.1i for the polarisation that absorbs most. By 5 eV that cross-section has risen further, to 87. The sphere's plasmon needs ε₁ near −3.5 and a small ε₂.", "From 2.40 eV to 2.89 eV, ε₁ is negative for one polarisation and positive for another, and that is the widest of several such stretches. But to count as hyperbolic it has to be larger in size than ε₂ in both, and no such range is 0.05 eV wide. Within that stretch it comes nearest at 2.50 eV, where ε is −2.2 + 26i across c and 2.0 + 25i along c."]}, "run_times": {"this_property": ["r²SCAN single point with independent-particle optics (5 atoms, 800 k-points, 38 bands, k·p interpolation between the k-points): 22 s on 4 vCPUs (Intel Xeon)."]}}